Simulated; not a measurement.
{"formula": "La2RhIr4Ge3", "space_group": "P-4m2", "property": "optical response and colour of a metal", "method": {"name": "r²SCAN", "program": "dft", "known_error": "In our tests on 21 metals, its reflectance near 633 nm missed the measured one by 4 percentage points in the median, but by 19 to 28 in copper, TiN and AuAl₂, and in an earlier test by 38 in VN."}, "notes": ["The spectrum is that of independent particles, without local fields or spin–orbit coupling. The free electrons' damping isn't calculated, but taken as 0.1 eV. The transitions between bands are smeared by 0.1 eV, and their lifetimes, which would smooth peaks and dips, are left out.", "A reflectance is a flat surface's at normal incidence, and the colour is that of its mirror reflection in daylight. They and ε are means over polarisations. The film is free-standing and has that mean ε, and the sunlight is AM1.5G. The sphere is far smaller than the wavelength, and a value for a range is a mean over photon energy. The dip is the lowest clear local minimum from 390 to 750 nm, and its place is only rough.", "r²SCAN misplaces the f levels of La, so the transitions from or to them are unreliable.", "The lowest plasmon is taken as the first energy at which ε₁ rises through zero with an ε₂ under 2, or under 5 if that zero is sharp. The strongest peak of energy loss can lie far higher. Over 8 eV ε₁ often grazes zero, so the plasmon can be many eV wide, and another zero could have counted. Its energy hasn't been tested against measurement."], "structure": {"cell": {"a": 4.246, "c": 10.362}, "sites": [["La", "2g", 0, 0.5, 0.2498], ["Rh", "1a", 0, 0, 0], ["Ir", "1c", 0.5, 0.5, 0.5], ["Ir", "1d", 0, 0, 0.5], ["Ir", "2g", 0, 0.5, 0.8663], ["Ge", "1b", 0.5, 0.5, 0], ["Ge", "2g", 0, 0.5, 0.6283]], "relaxed_in": "r²SCAN", "starting_structure": "a calculated one from the Alexandria database"}, "values": {"unscreened_plasma_energy_of_free_electrons_eV": 2.45, "least_unscreened_plasma_energy_over_polarisations_eV": 1.76, "polarisation_of_plasmon_and_onset": "across c", "lowest_plasmon_eV": 15.1, "interband_onset_eV": null, "reflectance_percent": {"450 nm": 44, "550 nm": 50, "633 nm": 51, "650 nm": 53}, "permittivity_at_633_nm": {"ε1": 0.31, "ε2": 17}, "dip_in_reflectance": {"wavelength_nm": 430, "reflectance_percent": 43}, "interband_ε2": {"0.5 eV": 67, "0.75 eV": 34, "1 eV": 32, "1.25 eV": 33, "1.5 eV": 30, "2 eV": 17, "3 eV": 14, "5 eV": 9.0}, "colour_CIELAB": {"L*": 75, "a*": 1, "b*": 5, "C*": 5}, "sunlight_absorbed_by_an_opaque_piece_percent": 46, "daylight_through_a_10_nm_film_percent": 28, "width_of_hyperbolic_range_eV": 0.0, "absorption_of_a_small_sphere_in_water_um2_per_um3": {"400 to 700 nm": 15, "700 to 1350 nm": 4.5}, "mean_interband_ε2_from_800_to_2500_nm": 36}, "ground_state": {"method": "r²SCAN", "program": "dft", "energy_above_hull_meV_per_atom": 69, "magnetic_order": "none"}, "notes_on_the_results": {"notes": ["The free electrons' plasma energy is 2.45 eV (2.7 across c and 1.8 along c). The plasmon is given for light polarised across c, where the crystal conducts best. That polarisation's ε₁ first rises through zero at 0.30 eV, but with an ε₂ of 95 that is too damped to count as a plasmon. The lowest zero that is sharp, or has little loss, is the plasmon at 15.10 eV.", "For light polarised across c, the ε₂ of the transitions between bands is already over 1 at 0.3 eV, the lowest energy that is looked at, so no onset is given. A clear window, in which it stays under 1 just above the plasmon, is looked for only where the plasmon lies under 5 eV.", "At 633 nm, by axis, ε is −1.3 + 18i across c and 3.6 + 16i along c. Depending on the polarisation, it reflects 53% across c and 46% along c, a contrast of 7 points.", "The absorption of a small sphere of it in water has no strong, clear peak between 0.5 and 5 eV, but rises to 49 μm² per μm³ by 5 eV. The sphere's plasmon needs ε₁ near −3.5 and a small ε₂.", "From 3.32 eV to 3.64 eV, ε₁ is negative for one polarisation and positive for another, and that is the widest of several such stretches. But to count as hyperbolic it has to be larger in size than ε₂ in both, and no such range is 0.05 eV wide. Within that stretch it comes nearest at 3.56 eV, where ε is 2.6 + 12i across c and −0.45 + 12i along c."]}, "run_times": {"this_property": ["r²SCAN single point with independent-particle optics (10 atoms, 294 k-points, 147-point k-mesh for the optics, 180 bands, k·p interpolation between the k-points): 2.4 min on 4 vCPUs (AMD EPYC)."]}}